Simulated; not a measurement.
{"formula": "SnVO(PO4)", "space_group": "P-1", "property": "surface energy and band edges", "of": {"face": "(1 0 0)", "termination": "O, with Sn at 0.15 Å beneath it as cut"}, "method": {"name": "r²SCAN+U (U = 1 eV on V) on a slab, with HSE06 for the band edges that are marked so", "program": "dft", "known_error": "Magnets with a gap are untested, and on ten faces of other crystals ionisation energies were on average 0.8 eV too low in r²SCAN and 0.4 eV off in HSE06, and up to 1.7 and 1.1 too low. No slab in those tests had a U."}, "notes": ["The slab was started in the crystal's magnetic order, and no other was tried at the face.", "The moments are sizes, for each element's outermost atoms, however deep those lie. Each is within a sphere whose radius is about 0.4 of its atom's shortest bond, so a change in that bond at the face changes the value by that alone.", "The cut breaks 4.8 Sn–O (2.37 Å) and 4.8 V–O (2.02 Å) bonds per nm², for the two new faces together.", "The slab is bare and stoichiometric. A learned potential (PET-OMat) chose its cut and starting positions, from which r²SCAN+U relaxed it, with its middle held. A reconstruction may have been missed.", "The values leave out spin–orbit coupling.", "The remaining notes are on the crystal's structure and ground state.", "In our tests on oxides, the gap in r²SCAN with a U missed measured ones by 0.5 eV on average, and was about as often too wide as too narrow.", "r²SCAN+U can choose the wrong magnetic order, or give one to a crystal that really has none."], "caution": "Some of these results are doubtful; see the notes after them.", "values": {"surface_energy_J_per_m2": 0.46, "ionisation_energy_eV": 4.76, "electron_affinity_eV": 3.64, "ionisation_energy_hse06_eV": 5.21, "electron_affinity_hse06_eV": 2.93, "gap_at_face_eV": 1.12, "tensile_surface_stress_averaged_over_directions_N_per_m": 1.2, "outer_atoms_move_out_from_slab_middle_A": {"O": -0.15}, "moment_within_spheres_of_topmost_atoms_μB": {"V": 1.5}, "their_moment_within_spheres_in_the_crystal_μB": {"V": 1.53}}, "structure": {"cell": {"a": 5.267, "b": 6.579, "c": 6.87, "alpha": 112.88, "beta": 107.63, "gamma": 95.56}, "sites": [["Sn", "2i", 0.0995, 0.2778, 0.0305], ["V", "2i", 0.3411, 0.8646, 0.7407], ["P", "2i", 0.325, 0.3074, 0.6037], ["O", "2i", 0.0695, 0.2628, 0.3956], ["O", "2i", 0.2639, 0.1661, 0.726], ["O", "2i", 0.2779, 1.0028, 0.0379], ["O", "2i", 0.4075, 0.5637, 0.7708], ["O", "2i", 0.4352, 0.7572, 0.4696]], "relaxed_in": "r²SCAN+U (U = 1 eV on V)", "starting_structure": "a calculated one from the Materials Project", "slab": {"atoms": 80, "thickness_A": 24.3, "surface_cell": {"a": 6.58, "b": 6.87, "gamma": 112.9}}}, "ground_state": {"method": "r²SCAN+U", "program": "dft", "energy_above_hull_meV_per_atom": 0, "magnetic_order": "antiferromagnetic"}, "notes_on_the_results": {"notes": ["In HSE06 the crystal and the slab may have their open shells in different states, so its band edges are less sure.", "In the slab's middle, the orbitals that have a U started from the crystal's own filling. Near its faces they went on from a thinner slab's, which had started from that too. The free atoms were slightly shaken. Some or all of the outer V ions ended in another filling than the crystal's. The outer ions' other fillings weren't searched, and one may lie lower."]}, "run_times": {"this_property": ["The learned potential PET-OMat, first guess at the structure, which DFT may not use (16 atoms): 11 s on 4 vCPUs (Intel Xeon).", "The learned potential PET-OMat, screening and relaxations of candidate slabs, 4 runs: from 1.9 min (at most 96 atoms, 1 face) to 7.3 min (at most 96 atoms, 15 faces) on 16 vCPUs (AMD EPYC), summing to 15 min.", "r²SCAN+U relaxation in a fixed cell, 14 runs (spin-polarised): from 24 s (16 atoms, 60 k-points, 6 steps) to 6.1 min (96 atoms, 8 k-points, cell with vacuum, 8 steps) on 16 vCPUs (AMD EPYC), summing to 32 min.", "r²SCAN+U single point, 24 runs (spin-polarised): from 12 s (16 atoms, 60 k-points) to 20 min (48 atoms, 99 k-points, cell with vacuum) on 16 vCPUs (AMD EPYC), summing to 59 min.", "r²SCAN+U single point (96 atoms, 55 k-points, spin-polarised, cell with vacuum): 17 min on 32 vCPUs (AMD EPYC).", "r²SCAN+U single point with band energies, 4 runs (spin-polarised, cell with vacuum): from 1.7 min (48 atoms, 16 k-points, bands at 29 k-points) to 6.7 min (96 atoms, 18 k-points, bands at 22 k-points) on 16 vCPUs (AMD EPYC), summing to 14 min.", "r²SCAN+U single point with band energies (16 atoms, 36 k-points, bands at 1 k-point, spin-polarised): 26 s on 4 vCPUs (AMD EPYC).", "HSE06 single point with band energies (16 atoms, 36 k-points, bands at 2 k-points, spin-polarised): 1.9 min on 16 vCPUs (AMD EPYC).", "HSE06 single point, 3 runs (spin-polarised, cell with vacuum): from 27 min (32 atoms, 6 k-points) to 57 min (48 atoms, 4 k-points) on 16 vCPUs (AMD EPYC), summing to 2.1 h.", "HSE06 single point (64 atoms, 8 k-points, spin-polarised, cell with vacuum): 2.5 h on 32 vCPUs (AMD EPYC).", "Together these used 157 vCPU-hours.", "These runs were for 6 cuts of its faces together."]}}